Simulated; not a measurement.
{"formula": "Nb2Au", "space_group": "P4/nmm", "property": "orbital make-up of the electronic states", "method": {"name": "r²SCAN, with Löwdin's projections of the states", "program": "our DFT code", "known_error": "In our tests on 61 crystals, our DFT code and VASP agreed within 0.05 eV on a centre and 1 point on a share nine times in ten, but another choice of orbitals often changes a share by 10 to 60% of itself, and typically moves a centre by 0.1 eV, or by 0.3 for an early metal's d and 0.7 for a metal's p."}, "notes": ["Our DFT code projects the states on free atoms' orbitals, made orthogonal by Löwdin's method, and our own script averages over energy, so counts and shares are approximate.", "A shell's centre is the mean energy of the middle 80% of its filled states, over all its element's atoms, and its marks are the means around their 10% and 90% points. Its count includes its share of the bonds, so a formally empty shell has one too.", "Energies are from the Fermi level, and states are counted down to −12 eV, or −17 for Nb 4d. A shell may have gaps between its marks, so its centre is a mean and needn't be a level. Weight in a distant band can pull a mark far out, and the centre too.", "Densities of states are of both spins, and are converged to about 5%, except beside narrow peaks and in dips. Those at the Fermi level are averaged over about 0.1 eV, so beside a steep edge they take in its tail.", "The rest of the states lies in shells that aren't named, such as most elements' outer s, or in no orbital, as between the atoms. Most metals' empty p shells aren't projected on, so their neighbours' counts and shares take in part of that weight.", "These states are calculated without spin–orbit coupling, which would split Au 5d."], "structure": {"origin_choice": 2, "cell": {"a": 3.375, "c": 9.38}, "sites": [["Nb", "2c", 0.25, 0.25, 0.0845], ["Nb", "2c", 0.25, 0.25, 0.7434], ["Au", "2c", 0.25, 0.25, 0.4159]], "relaxed_in": "r²SCAN", "starting_structure": "a calculated one, made by putting other elements into a structure from the Materials Project or the Crystallography Open Database and relaxing it with the learned potential PET-OMat"}, "values": {"filled_shells": {"Nb 4d": {"electrons_per_atom": 4.2, "centre_eV": -1.89, "lower_mark_eV": -4.5, "upper_mark_eV": -0.4}, "Au 5d": {"electrons_per_atom": 9.5, "centre_eV": -5.3, "lower_mark_eV": -6.7, "upper_mark_eV": -3.4}}, "states_at_the_fermi_level_per_eV_per_atom": 0.77, "mean_states_per_eV_per_atom_in_ranges_from_the_fermi_level": {"−1.5 to 0 eV": 0.97, "−0.3 to 0 eV": 0.85, "0 to 0.3 eV": 0.74, "0 to 1.5 eV": 0.68}, "shares_at_the_fermi_level_percent": {"Nb 4d": 77, "Au 5d": 4, "the rest": 18}, "states_at_the_fermi_level_per_eV_per_atom_of_its_element": {"Nb 4d": 0.89, "Au 5d": 0.1}}, "ground_state": {"method": "r²SCAN", "program": "our DFT code", "energy_above_hull_meV_per_atom": 31, "magnetic_order": "none"}, "notes_on_the_results": {"notes": ["Within 1.5 eV of the Fermi level the density of states, per eV and atom and averaged over about 0.1 eV, is highest (1.34) at −1.35 eV. It stays above half of that from −2.28 to +0.23 eV, which reaches beyond those 1.5 eV. Within 1.5 eV of the Fermi level it is lowest (0.43) at +1.25 eV.", "The remaining notes are on the crystal's structure and ground state.", "Another structure of this formula, one from Alexandria in space group Fmmm, lies 22 meV per atom below the crystal."]}, "run_times": {"this_property": ["Our DFT code, r²SCAN single point with density of states (6 atoms, 484 k-points, 2,527-point k-mesh for the density of states): 19 s on 4 vCPUs (AMD EPYC)."]}}